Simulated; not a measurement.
{"formula": "HfNb3V8", "space_group": "P3m1", "property": "Bader charges", "method": {"name": "r²SCAN, with Bader's analysis of the density", "program": "our DFT code", "known_error": "In our tests on over 100 crystals, our DFT code's and VASP's mean charges of an element differed by 0.01 e in the median, and by about 0.3 e at most, in perchlorates, where our DFT code's match a calculation with all the electrons."}, "notes": ["Sites are numbered by element in the order of the structure's list, and are given only where an element's atoms differ by 0.05 e or more.", "A Bader charge is not an oxidation state: in a salt it's usually smaller, and in an alloy it also counts how the atoms share the space.", "Our own script averages the atoms' charges, and gives any maximum of the density on a bond between two like atoms of a non-metal or metalloid to those atoms.", "Electrons between the atoms, as in an electride, count as an atom's unless the density has a maximum there.", "The values leave out spin–orbit coupling."], "values": {"mean_charges_e": {"Hf": 1.08, "Nb": 0.31, "V": -0.25}, "charges_of_unlike_sites_e": {"Nb1": 0.32, "Nb2": 0.35, "Nb3": 0.25, "V1": -0.25, "V2": -0.36, "V3": -0.25, "V4": -0.21}, "mean_basin_volumes_Å3": {"Hf": 15.2, "Nb": 17.6, "V": 14.4}}, "structure": {"cell": {"a": 5.11, "c": 8.121}, "sites": [["Hf", "1a", 0, 0, 0], ["Nb", "1a", 0, 0, 0.3776], ["Nb", "1b", "1/3", "2/3", 0.4989], ["Nb", "1b", "1/3", "2/3", 0.8726], ["V", "1c", "2/3", "1/3", 0.4372], ["V", "1c", "2/3", "1/3", 0.9366], ["V", "3d", 0.497, 0.503, 0.1899], ["V", "3d", 0.8359, 0.1641, 0.6833]], "relaxed_in": "r²SCAN", "starting_structure": "a calculated one from the Open Quantum Materials Database"}, "ground_state": {"method": "r²SCAN", "program": "our DFT code", "energy_above_hull_meV_per_atom": 6, "magnetic_order": "none"}, "run_times": {"this_property": ["Our DFT code, r²SCAN single point with Bader charges (12 atoms, 576 k-points): 78 s on 4 vCPUs (AMD EPYC)."]}}